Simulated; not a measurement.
{"formula": "Cu3AsSe2S2", "space_group": "C2", "property": "effective masses", "method": {"name": "HSE06 with spin–orbit coupling and without phonons, as the bare bands' conductivity masses, averaged over each edge's carriers at 300 K", "program": "dft"}, "notes": ["Coordinates of k are in the reciprocal axes of the conventional cell.", "The remaining notes are on the crystal's structure and ground state.", "r²SCAN puts Cu's and Ag's filled d levels too high, so such a compound's gap is typically 0.6 to 1.1 eV too narrow, and can close."], "caution": "Some of these results are doubtful; see the notes after them.", "structure": {"cell": {"a": 12.012, "b": 5.402, "c": 5.421, "beta": 116.32}, "sites": [["Cu", "2a", 0, 0, 0], ["Cu", "4c", 0.2502, 0.4807, 0.2779], ["As", "2b", 0, 0.4658, 0.5], ["Se", "4c", 0.1302, 0.7299, 0.8806], ["S", "4c", 0.1252, 0.2283, 0.3742]], "relaxed_in": "r²SCAN", "starting_structure": "a calculated one from the Open Quantum Materials Database"}, "values": {"electron_mass_mₑ": 0.38, "electron_mass_in_the_lightest_direction_mₑ": 0.34, "electron_mass_in_the_heaviest_direction_mₑ": 0.47, "electron_density_of_states_mass_mₑ": 0.58, "effective_density_of_conduction_states_at_300_K_per_cm3": 1.1e+19, "hole_mass_mₑ": 0.58, "hole_mass_in_the_lightest_direction_mₑ": 0.39, "hole_mass_in_the_heaviest_direction_mₑ": 1.0, "hole_density_of_states_mass_mₑ": 0.67, "effective_density_of_valence_states_at_300_K_per_cm3": 1.4e+19}, "ground_state": {"method": "r²SCAN", "program": "dft", "energy_above_hull_meV_per_atom": 24, "magnetic_order": "none"}, "notes_on_the_results": {"notes": ["Electrons at 300 K, from the DFT code's levels in HSE06, with spin–orbit coupling. The sums are on a k-mesh of 18,816 points, which is filled where there are carriers. HSE06's levels were found at 380 distinct points, and give a gap of 0.23 eV. The electrons lie in two valleys at the zone-boundary point k = (0.5, 0.5, −0.5). Another minimum is 0.13 eV further from the gap, in one valley at Γ.", "Over all their valleys, the conductivity mass is 0.34 mₑ at 15° from c, 0.35 along b and 0.47 at 15° from the normal to the bc plane, with a harmonic mean of 0.38. The density-of-states mass is 0.58 mₑ, and so the complexity factor is 1.9, which is that mass over the conductivity mass's harmonic mean in all three directions, both unrounded, to the power 3/2. Among the calculated states within 0.1 eV of the edge and the valleys within 0.2 eV, the next band lies at least 1.50 eV higher at the same wavevector.", "HSE06 can misplace one valley against another by 0.1 eV. The assured values, the least that are left with any one moved that far, though none beyond 0.2 eV is moved towards the edge, are 0.58 mₑ for the density-of-states mass and 1.9 for the complexity factor. With such a move either way, of the farther valleys too, or with none, the conductivity mass is estimated at 0.33 to 0.34 mₑ in whichever direction is then lightest, and 0.45 to 0.47 in the heaviest.", "By our limits, HSE06 was made self-consistent on a thinned k-mesh here. In our tests such a mesh left light masses up to 7% off where the direct gap was under 0.8 eV.", "The least direct gap is only 0.35 eV. Light masses often go nearly as that gap, and then share HSE06's error in it. Their mean at 300 K can be well above the mass at the edge itself.", "Holes at 300 K, from the DFT code's levels in HSE06, with spin–orbit coupling. The sums are on a k-mesh of 11,616 points, which is filled where there are carriers. HSE06's levels were found at 343 distinct points, and give a gap of 0.23 eV. The holes lie in one valley at Γ.", "Over all their valleys, the conductivity mass is 0.39 mₑ at 22° from the normal to the ab plane, 0.62 along b and 1.02 at 22° from a, with a harmonic mean of 0.58. The density-of-states mass is 0.67 mₑ, and so the complexity factor is 1.2, which is that mass over the conductivity mass's harmonic mean in all three directions, both unrounded, to the power 3/2. Among the calculated states within 0.1 eV of the edge, the next band lies at least 0.03 eV lower at the same wavevector."], "on_the_method": {"known_error": "We have no test on so narrow a gap, and in our tests on 15 crystals without moments and with gaps over 1 eV, HSE06's electron masses were typically 10% from the measured ones, while holes' are less sure."}}, "run_times": {"this_property": ["HSE06 single point with band energies, 3 runs (8 atoms, 5×5×5 k-mesh): from 45 s (bands at 5 k-points) to 63 s (bands at 4 k-points) on 16 vCPUs (AMD EPYC), summing to 2.7 min.", "HSE06 single point (8 atoms, 5×5×5 k-mesh): 78 s on 16 vCPUs (AMD EPYC).", "r²SCAN single point with band energies, 2 runs (8 atoms, 48 k-points, bands at 95 k-points): 22 to 27 s each on 4 vCPUs (AMD EPYC).", "HSE06+SOC single point with band energies, 70 runs (8 atoms, 48 k-points): from 2.6 min (bands at 1 k-point) to 7.2 min (bands at 11 k-points) on 16 vCPUs, summing to 4.7 h.", "Together these used 76 vCPU-hours."]}}